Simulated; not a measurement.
{"formula": "Mg4HfNb3N8", "space_group": "R-3m", "property": "plasma frequency and Fermi velocity", "method": {"name": "r²SCAN", "program": "The DFT code and BoltzTraP2 26.3.1", "known_error": "In our tests on 28 metals, its plasma frequencies missed the measured ones by 13% in the median and were mostly too high, most of all in the magnets Fe and FeSn, at 1.7 and 2.6 times the measured."}, "notes": ["BoltzTraP2 interpolated the bands from 344 irreducible k-points. The sums over the Fermi surface are at 300 K, without spin–orbit coupling. The plasma frequency is Drude's, unscreened. All electrons are taken to have one mean free path λ, which isn't calculated. Correlations that make electrons heavier are left out."], "structure": {"cell": {"a": 6.172, "c": 15.439}, "sites": [["Mg", "3a", 0, 0, 0], ["Mg", "9e", 0.5, 0, 0], ["Hf", "3b", 0, 0, 0.5], ["Nb", "9d", 0.5, 0, 0.5], ["N", "6c", 0, 0, 0.2484], ["N", "18h", 0.1651, 0.8349, 0.0861]], "relaxed_in": "r²SCAN", "starting_structure": "a calculated one from the Alexandria database"}, "values": {"plasma_frequency_eV": 4.33, "rms_fermi_velocity_1e5_m_per_s": 5.56, "resistivity_times_mean_free_path_1e-16_ohm_m2": 15.2, "lowest_plasma_frequency_eV": 2.53, "highest_plasma_frequency_eV": 4.99, "resistivity_times_mean_free_path_along_best_axis_1e-16_ohm_m2": 11.5, "resistivity_times_mean_free_path_along_worst_axis_1e-16_ohm_m2": 42.6}, "ground_state": {"method": "r²SCAN", "program": "dft", "energy_above_hull_meV_per_atom": 85, "magnetic_order": "none"}, "notes_on_the_results": {"notes": ["The plasma frequency is 4.99 eV in the ab plane and 2.53 along c, with a root mean square of 4.33. On their own k-mesh, these sums have 0.25 states per eV and atom at the Fermi level.", "The resistivity times λ is 11.5 × 10⁻¹⁶ Ω m² in the ab plane and 42.6 along c, with a harmonic mean of 15.2."]}, "run_times": {"this_property": ["r²SCAN single point with band energies, 5 runs (16 atoms, 320 k-points): from 6 s (bands at 49 k-points) to 18 s (bands at 320 k-points) on 16 vCPUs (AMD EPYC), summing to 65 s.", "BoltzTraP2, band interpolation and Boltzmann transport, 3 runs (16 atoms, 5 bands): from 4 s (49 irreducible k-points) to 4 s (344 irreducible k-points) on 4 vCPUs (Intel Xeon), summing to 12 s.", "Together these used 18 vCPU-minutes."]}}